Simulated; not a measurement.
{"formula": "AgPdRhO4", "space_group": "Imma", "property": "spin–orbit splittings at the band edges", "method": {"name": "r²SCAN with spin–orbit coupling", "program": "dft", "known_error": "In our tests on 11 semiconductors with no atom heavier than tellurium, r²SCAN's split-off energies were typically 5% under the measured ones (in Carrier and Wei, arXiv:cond-mat/0403409), while its gaps are usually too narrow, and its spin splittings have had only one test against measurement (Sakano et al., arXiv:1205.3005)."}, "notes": ["The bands, and so the gap, were made self-consistent with spin–orbit coupling, with no atom moved.", "The crystal has an inversion, which with time reversal keeps every level twofold, so no band's spins are split.", "Coordinates of k are in the reciprocal axes of the conventional cell.", "The remaining notes are on the crystal's structure and ground state.", "r²SCAN puts Cu's and Ag's filled d levels too high, so such a compound's gap is typically 0.8 to 1.5 eV too narrow, and can close."], "structure": {"cell": {"a": 6.246, "b": 6.291, "c": 8.769}, "sites": [["Ag", "4e", 0, 0.25, 0.6283], ["Pd", "4a", 0, 0, 0], ["Rh", "4c", 0.25, 0.25, 0.25], ["O", "8h", 0, 0.0427, 0.2299], ["O", "8i", 0.2096, 0.25, 0.0187]], "relaxed_in": "r²SCAN", "starting_structure": "a calculated one from the Alexandria database"}, "values": {"r²SCAN_gap_without_the_coupling_eV": 0.27, "r²SCAN_gap_with_the_coupling_eV": 0.26, "valence_top_at": "near k = (0, 0.71, 0)", "conduction_bottom_at": "zone-boundary point k = (0, 0, 1)", "valence_spin_splitting_meV": 0, "valence_spin_splitting_coefficient_α_eV_Å": 0, "conduction_spin_splitting_meV": 0, "conduction_spin_splitting_coefficient_α_eV_Å": 0}, "ground_state": {"method": "r²SCAN", "program": "dft", "energy_above_hull_meV_per_atom": 43, "magnetic_order": "none"}, "notes_on_the_results": {"notes": ["Without the coupling, neither edge is a threefold level that lies clear of the other bands, so no split-off energy is given."]}, "run_times": {"this_property": ["r²SCAN+SOC single point with band energies (14 atoms, 108 k-points, with a search for the band edges over many further k-points): 16 s on 16 vCPUs (AMD EPYC)."]}}